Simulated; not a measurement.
{"formula": "ScTiV2O6", "space_group": "R3", "property": "band gap and magnetic moments under pressure", "method": {"name": "r²SCAN+U (U = 1.4 eV on Ti and 1 eV on V), from cells of slightly less and more volume with the shape and atoms relaxed, at 0 K", "program": "dft", "known_error": "In our tests of r²SCAN on nine mostly stiff crystals without moments, the gap's dE/d ln V was on average 1.0 eV from the measured one and its dE/dP 7 meV per GPa, though a soft crystal's error per GPa can be many times that, and those tests say nothing of a magnet's slopes."}, "notes": ["The remaining notes are on the crystal's structure and ground state.", "In our tests on oxides, the gap in r²SCAN with a U missed measured ones by 0.5 eV on average, and was about as often too wide as too narrow.", "r²SCAN+U can choose the wrong magnetic order, or give one to a crystal that really has none."], "caution": "Some of these results are doubtful; see the notes after them.", "structure": {"cell": {"a": 5.14, "c": 13.99}, "sites": [["Sc", "3a", 0, 0, 0], ["Ti", "3a", 0, 0, 0.4984], ["V", "3a", 0, 0, 0.2965], ["V", "3a", 0, 0, 0.7957], ["O", "9b", 0.0171, 0.6743, 0.5601], ["O", "9b", 0.0422, 0.3753, 0.062]], "relaxed_in": "r²SCAN+U (U = 1.4 eV on Ti and 1 eV on V)", "starting_structure": "a calculated one from the Alexandria database"}, "values": {"gap_slope_with_pressure_meV_per_GPa": -2.9, "gap_slope_with_log_volume_eV": 0.59, "least_direct_gap_slope_with_log_volume_eV": 0.2, "log_moment_slope_with_log_volume": 0.29, "hydrostatic_bulk_modulus_GPa": 202}, "ground_state": {"method": "r²SCAN+U", "program": "dft", "energy_above_hull_meV_per_atom": 31, "band_gap_eV": 0.61, "magnetic_order": "antiferromagnetic"}, "notes_on_the_results": {"notes": ["With 2% less and more volume (steps of 0.02 in ln V), and the shape and atoms relaxed, in the same magnetic order, the pressure changes by +4.23 and −3.86 GPa, which is a bulk modulus of 202 GPa. Each 1% of volume changes a by 0.32% and c by 0.37%.", "The r²SCAN+U gap changes by −12 meV when squeezed and by +12 meV when stretched, so dE/d ln V is 0.59 eV and dE/dP is −2.9 meV per GPa.", "The least direct gap changes by −4 meV when squeezed and by +4 meV when stretched, so its dE/d ln V is 0.20 eV and its dE/dP is −1.0 meV per GPa.", "The integral of the spin density's size, which is 0.49 μB per atom, changes by −0.60% when squeezed and by +0.58% when stretched, so d ln m/d ln V is 0.29.", "A slope of under 1 eV in the volume is within the method's error, so even its sign is unsure."]}, "run_times": {"this_property": ["r²SCAN+U relaxation in a fixed cell, 5 runs (20 atoms, 242 k-points, spin-polarised): from 24 s (1 step) to 49 s (5 steps) on 16 vCPUs (AMD EPYC), summing to 3.2 min.", "r²SCAN+U single point with band energies, 3 runs (20 atoms, 242 k-points, spin-polarised): from 20 s (bands at 35 k-points) to 23 s (bands at 29 k-points) on 16 vCPUs (AMD EPYC), summing to 65 s.", "Together these used 68 vCPU-minutes."]}}